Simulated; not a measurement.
{"formula": "Hf4CP2N", "space_group": "P-3m1", "property": "optical response and colour of a metal", "method": {"name": "r²SCAN", "program": "dft", "known_error": "In our tests on 21 metals, its reflectance near 633 nm missed the measured one by 4 percentage points in the median, but by 19 to 28 in copper, TiN and AuAl₂, and in an earlier test by 38 in VN."}, "notes": ["The spectrum is that of independent particles, without local fields or spin–orbit coupling. The free electrons' damping isn't calculated, but taken as 0.1 eV. The transitions between bands are smeared by 0.1 eV, and their lifetimes, which would smooth peaks and dips, are left out.", "A reflectance is a flat surface's at normal incidence, and the colour is that of its mirror reflection in daylight. They and ε are means over polarisations. The film is free-standing and has that mean ε, and the sunlight is AM1.5G. The sphere is far smaller than the wavelength, and a value for a range is a mean over photon energy.", "The lowest plasmon is taken as the first energy at which ε₁ rises through zero with an ε₂ under 2, or under 5 if that zero is sharp. The strongest peak of energy loss can lie far higher. Over 8 eV ε₁ often grazes zero, so the plasmon can be many eV wide, and another zero could have counted. Its energy hasn't been tested against measurement."], "values": {"unscreened_plasma_energy_of_free_electrons_eV": 3.93, "least_unscreened_plasma_energy_over_polarisations_eV": 2.54, "polarisation_of_plasmon_and_onset": "across c", "lowest_plasmon_eV": 20.37, "interband_onset_eV": null, "reflectance_percent": {"450 nm": 46, "550 nm": 47, "633 nm": 52, "650 nm": 52}, "permittivity_at_633_nm": {"ε1": 2.9, "ε2": 18}, "interband_ε2": {"0.5 eV": 28, "0.75 eV": 12, "1 eV": 18, "1.25 eV": 23, "1.5 eV": 23, "2 eV": 18, "3 eV": 13, "5 eV": 8.0}, "colour_CIELAB": {"L*": 75, "a*": 4, "b*": 2, "C*": 4}, "sunlight_absorbed_by_an_opaque_piece_percent": 48, "daylight_through_a_10_nm_film_percent": 28, "width_of_hyperbolic_range_eV": 0.08, "absorption_of_a_small_sphere_in_water_um2_per_um3": {"400 to 700 nm": 16, "700 to 1350 nm": 5.1}, "mean_interband_ε2_from_800_to_2500_nm": 19}, "structure": {"cell": {"a": 3.397, "c": 11.897}, "sites": [["Hf", "2d", "1/3", "2/3", 0.1046], ["Hf", "2d", "1/3", "2/3", 0.3979], ["C", "1a", 0, 0, 0], ["P", "2d", "1/3", "2/3", 0.7465], ["N", "1b", 0, 0, 0.5]], "relaxed_in": "r²SCAN", "starting_structure": "a calculated one from the Open Quantum Materials Database"}, "ground_state": {"method": "r²SCAN", "program": "dft", "energy_above_hull_meV_per_atom": 97, "magnetic_order": "none"}, "notes_on_the_results": {"notes": ["The free electrons' plasma energy is 3.93 eV (4.5 across c and 2.5 along c). The plasmon is given for light polarised across c, where the crystal conducts best. That polarisation's ε₁ first rises through zero at 0.99 eV, but with an ε₂ of 20 that is too damped to count as a plasmon. The lowest zero that is sharp, or has little loss, is the plasmon at 20.37 eV.", "Up to 8 eV, the mean ε₂ of the transitions between bands has a local peak of 23 at 1.4 eV. For light polarised across c, the ε₂ of the transitions between bands is already over 1 at 0.3 eV, the lowest energy that is looked at, so no onset is given. A clear window, in which it stays under 1 just above the plasmon, is looked for only where the plasmon lies under 5 eV.", "At 633 nm, by axis, ε is −1.7 + 16i across c and 12 + 23i along c.", "The absorption of a small sphere of it in water has no strong, clear peak between 0.5 and 5 eV, but rises to 49 μm² per μm³ by 5 eV. The sphere's plasmon needs ε₁ near −3.5 and a small ε₂.", "From 0.66 eV to 0.74 eV the crystal is hyperbolic: ε₁ is negative for one polarisation and positive for another, and in both larger in size than ε₂. The loss matters least at 0.68 eV, where ε is −29 + 21i across c and 13 + 9.3i along c. Its lower end is set by the positive ε₁, and just beyond it ε is 9.8 + 9.8i along c. Its upper end is set by the negative ε₁, and just beyond it ε is −18 + 19i across c."]}, "run_times": {"this_property": ["r²SCAN single point with independent-particle optics (8 atoms, 676 k-points, 119 bands, k·p interpolation between the k-points): 2.1 min on 4 vCPUs (Intel Xeon)."]}}